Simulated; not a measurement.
{"material": "amorphous SiO₂/largely crystalline HfO₂ with an oxide layer of 75% Al and 25% Y", "family": "dipole layers between amorphous silica and largely crystalline hafnia", "design": {"dopant": "Al", "codopant": "Y", "share": 25}, "added_cations_1e14_per_cm2": {"Al": 5.44, "Y": 1.81}, "method": "Learned potentials made this structure. NEP89 quenched the two films, and PET-MAD relaxed them, and then, with every mass set to 25 u, melted the middle of the stack at 5000 K, held it at 3200 K for 4.5 ps, cooled it to 1400 K in 9 ps and then to 100 K, and relaxed it. r²SCAN at 500 eV (PAW, Γ point, dipole correction) then relaxed it for up to 12 steps, towards 0.12 eV/Å. Atoms tagged 0 stayed where the potentials put them, and those tagged 2 moved as one body. The undoped stacks' and crystalline oxides' values were calculated beforehand in the DFT code, with the same PAW files. A threshold shift is the vacuum step of a blank, which is the same stack with a layer of HfO₂, less this stack's.", "check_against_measurements": "This method missed its check: for six elements, differences between mean shifts were 0.32 V off, where 0.25 was allowed and predicting no change gives 0.44. That supports a large change's direction, and not its size. The other quantities are unchecked. Measured with Al alone, in other stacks: +40 mV for each 10¹⁴/cm² (Suarez-Segovia et al., IEEE Electron Device Letters), and +0.12 V for 0.56 nm of its oxide (Zheng et al., IEEE Transactions on Electron Devices, 2022). Measured with Y alone, in other stacks: −0.14 V for 0.1 nm of its oxide, and −0.22 V for 0.7 nm (Zheng et al., IEEE Transactions on Electron Devices, 2022).", "limits": "There is no silicon channel, gate metal or fixed charge, and the layer was put at the interface by hand. The potentials have no explicit long-range electrostatics. PET-MAD's energies favour large dipoles more than r²SCAN's do, so it probably exaggerates differences between layers. The slab's free faces can set its gap. The melt's height is fixed by an assumed volume for each oxide, which the added thickness mostly repeats.", "note": "This is one small glass. Its step scatters from glass to glass by 0.6 to 1.2 V, depending on the layer, so only the mean of many is a prediction. A state's shares are as the DFT code divides it among the atoms, and another division would give other shares.", "zero_of_the_shifts": "The blank only adds HfO₂ to HfO₂, which should shift nothing, yet its vacuum step lies 0.26 ± 0.05 V from that of the stack with no layer, for an unknown cause. So the zero of these shifts is unsure by about that much, and those from the blank were mostly more negative than the measured ones. This layer's mean shift is negative from the blank and positive from the stack with no layer, so the calculation doesn't show which way it moves a threshold.", "threshold_shift_of_all_cells_V": {"mean": -0.074, "standard_error": 0.081, "cells": 128, "mean_from_the_stack_with_no_layer": 0.19}, "r2SCAN": {"vacuum_step_hafnia_less_silica_eV": -1.425, "slab_gap_eV": 4.148, "highest_filled_state_shares": {"Si": 0.03, "O": 0.94, "Hf": 0.0, "Al": 0.02, "Y": 0.01}, "lowest_empty_state_shares": {"Si": 0.0, "O": 0.39, "Hf": 0.6, "Al": 0.0, "Y": 0.0}, "threshold_shift_V": -0.667, "largest_force_left_eV_per_angstrom": 0.115, "dopants": {"Al": {"effective_coordination_number": 4.3, "oxygen_bond_angstrom": 1.814, "share_of_its_oxygens_on_Si": 0.38, "share_of_its_oxygens_on_Hf": 0.5}, "Y": {"effective_coordination_number": 5.01, "oxygen_bond_angstrom": 2.264, "share_of_its_oxygens_on_Si": 0.4, "share_of_its_oxygens_on_Hf": 0.5}}, "Si_O_Si_bridges": 43, "oxygens_on_one_Si": 10, "O_O_bonds": 0}, "structure_from_the_learned_potentials": {"cell_angstrom": [10.5, 10.5, 29.0], "elements": "Si O Si Si Si O O O O Si O O Si O O O O O Si O O Si O O Si Si O Si O Si O O O O Si O O Si O Si O O O Si Si O Si Si Si O Si O O O Si O O O O O O O O Si O O O O O Si O O O Hf Hf Hf Hf Hf Hf O Hf O Hf O O O O O Hf Hf O O O O Hf O O O Hf O O O O O Hf O O O O Hf Hf Hf Hf O O O O O O O O Hf O Hf O O O Hf O O O O Hf O O O O Hf O Hf O O Hf O Al O Al Y Al Y O Al O O O O O O O O Al O O Al", "tags": "11110110001110111110001100100110001001000111100100111100011001000011011112122121111121212221122221111212121121221211221111211221112211222222122211111111111111111111", "positions_angstrom": [[9.472, 8.446, 12.099], [9.832, 10.047, 12.207], [5.957, 6.197, 11.468], [2.362, 7.436, 9.691], [8.864, 7.868, 6.595], [10.102, 2.019, 12.186], [1.869, 6.358, 10.827], [5.533, 2.681, 6.932], [7.373, 4.471, 6.292], [2.384, 2.802, 9.148], [2.313, 0.278, 12.354], [9.226, 3.631, 10.436], [5.928, 2.865, 14.624], [10.433, 10.126, 8.823], [4.282, 9.848, 10.725], [8.779, 1.026, 10.104], [8.996, 8.239, 10.563], [3.334, 1.721, 9.884], [7.905, 7.417, 9.68], [9.747, 3.645, 5.644], [7.304, 3.575, 8.736], [9.928, 2.061, 6.024], [7.143, 5.358, 12.154], [2.98, 8.135, 12.596], [4.35, 5.27, 9.052], [6.373, 3.944, 7.443], [2.089, 8.846, 10.464], [0.784, 9.171, 7.811], [3.167, 4.187, 8.933], [1.236, 4.517, 13.689], [0.331, 7.666, 12.541], [6.188, 0.344, 5.914], [8.029, 0.079, 7.759], [1.421, 7.861, 8.497], [0.036, 3.344, 11.282], [2.064, 2.247, 7.685], [4.922, 0.519, 8.266], [6.002, 1.174, 12.5], [10.311, 8.581, 6.674], [8.949, 4.845, 6.425], [3.718, 6.763, 9.132], [2.126, 5.932, 13.493], [8.367, 8.035, 13.158], [8.554, 4.451, 9.269], [4.592, 0.713, 9.882], [1.906, 10.106, 7.128], [2.13, 1.106, 6.551], [9.015, 0.858, 11.694], [5.07, 1.144, 6.766], [5.334, 5.141, 7.784], [2.956, 9.549, 11.632], [5.24, 6.609, 12.938], [5.731, 1.296, 10.884], [8.204, 5.869, 9.842], [7.746, 10.481, 6.153], [3.649, 1.097, 5.968], [9.071, 6.394, 5.92], [5.106, 5.183, 10.487], [7.405, 2.287, 15.042], [9.815, 1.931, 7.653], [0.899, 1.515, 5.553], [5.237, 0.317, 13.666], [9.45, 4.824, 7.982], [9.256, 0.728, 8.591], [8.181, 7.773, 8.08], [7.981, 8.925, 5.713], [1.94, 3.114, 13.729], [7.631, 0.889, 12.51], [8.751, 1.072, 5.436], [1.779, 7.021, 12.298], [6.454, 7.47, 10.461], [1.171, 3.03, 10.188], [1.757, 6.284, 19.826], [7.196, 9.209, 23.135], [5.524, 7.585, 17.69], [8.946, 6.625, 22.036], [5.444, 1.373, 22.033], [4.756, 4.132, 16.914], [5.444, 6.623, 22.037], [0.096, 6.163, 17.838], [7.088, 5.164, 19.432], [7.857, 1.106, 17.54], [9.271, 2.522, 18.197], [1.958, 7.085, 16.269], [1.943, 0.004, 23.504], [6.012, 3.895, 18.386], [0.199, 5.216, 21.557], [3.868, 8.325, 18.56], [0.195, 9.212, 23.136], [1.944, 6.623, 22.04], [0.191, 10.466, 21.552], [2.06, 1.116, 19.764], [8.809, 3.947, 19.551], [3.693, 10.461, 21.549], [0.195, 3.96, 23.138], [7.196, 2.486, 21.746], [1.942, 2.81, 23.561], [5.733, 6.613, 19.696], [8.941, 7.764, 18.281], [3.06, 3.641, 17.611], [8.956, 6.472, 19.858], [8.946, 8.061, 23.563], [0.217, 8.706, 17.97], [5.444, 0.002, 23.506], [7.367, 0.026, 19.296], [0.196, 7.742, 21.745], [2.294, 1.397, 15.817], [8.244, 9.713, 15.469], [8.943, 0.002, 23.51], [3.632, 10.187, 19.483], [8.946, 1.374, 22.035], [3.695, 9.209, 23.134], [0.233, 10.24, 19.442], [1.944, 8.063, 23.564], [1.874, 9.087, 19.751], [4.963, 8.882, 16.149], [7.197, 10.459, 21.55], [3.694, 7.736, 21.748], [7.104, 8.848, 18.142], [8.964, 9.222, 19.698], [2.768, 9.538, 14.819], [4.093, 0.192, 15.575], [0.194, 2.494, 21.743], [2.068, 1.941, 17.706], [8.739, 4.035, 16.808], [7.196, 7.736, 21.746], [8.942, 5.252, 23.507], [1.911, 7.577, 18.332], [8.972, 1.257, 19.884], [0.623, 3.388, 18.511], [5.445, 2.81, 23.56], [3.691, 5.209, 21.554], [0.122, 5.026, 19.495], [5.495, 0.567, 19.806], [7.192, 5.21, 21.552], [3.694, 2.487, 21.746], [5.443, 5.251, 23.51], [3.693, 3.958, 23.137], [8.946, 2.81, 23.563], [1.942, 1.375, 22.032], [3.64, 0.531, 17.692], [5.445, 8.061, 23.56], [7.195, 3.958, 23.135], [1.944, 5.253, 23.516], [8.153, 8.135, 14.854], [4.545, 6.126, 16.728], [0.422, 6.268, 16.075], [3.716, 7.558, 14.786], [8.284, 0.863, 15.791], [1.202, 1.09, 13.986], [0.366, 4.818, 15.054], [8.055, 5.687, 16.089], [5.733, 4.459, 14.955], [7.434, 6.277, 17.681], [6.907, 6.885, 15.181], [9.768, 1.824, 15.308], [8.213, 4.848, 14.5], [0.183, 0.998, 17.867], [9.3, 7.09, 15.931], [0.296, 4.534, 12.34], [8.946, 3.4, 15.145], [5.753, 2.706, 13.043], [4.907, 2.28, 15.746], [6.664, 5.663, 13.812]]}, "structure_after_r2SCAN": {"cell_angstrom": [10.5, 10.5, 29.0], "elements": "Si O Si Si Si O O O O Si O O Si O O O O O Si O O Si O O Si Si O Si O Si O O O O Si O O Si O Si O O O Si Si O Si Si Si O Si O O O Si O O O O O O O O Si O O O O O Si O O O Hf Hf Hf Hf Hf Hf O Hf O Hf O O O O O Hf Hf O O O O Hf O O O Hf O O O O O Hf O O O O Hf Hf Hf Hf O O O O O O O O Hf O Hf O O O Hf O O O O Hf O O O O Hf O Hf O O Hf O Al O Al Y Al Y O Al O O O O O O O O Al O O Al", "tags": "11110110001110111110001100100110001001000111100100111100011001000011011112122121111121212221122221111212121121221211221111211221112211222222122211111111111111111111", "positions_angstrom": [[9.608, 8.417, 12.001], [9.89, 10.012, 11.964], [6.074, 6.331, 11.437], [2.418, 7.516, 9.653], [8.864, 7.868, 6.595], [10.194, 2.044, 12.153], [1.881, 6.519, 10.822], [5.533, 2.681, 6.932], [7.373, 4.471, 6.292], [2.384, 2.802, 9.148], [2.296, 0.362, 12.229], [9.259, 3.821, 10.508], [6.544, 3.233, 14.422], [10.433, 10.126, 8.823], [4.476, 10.023, 10.81], [8.827, 1.151, 10.068], [9.196, 7.974, 10.507], [3.364, 1.761, 9.895], [7.929, 7.412, 9.647], [9.747, 3.645, 5.644], [7.304, 3.575, 8.736], [9.928, 2.061, 6.024], [7.311, 5.537, 12.087], [3.116, 8.301, 12.529], [4.35, 5.27, 9.052], [6.373, 3.944, 7.443], [2.323, 8.992, 10.308], [0.784, 9.171, 7.811], [3.167, 4.187, 8.933], [1.614, 4.594, 13.532], [0.488, 7.778, 12.621], [6.188, 0.344, 5.914], [8.029, 0.079, 7.759], [1.421, 7.861, 8.497], [0.08, 3.386, 11.28], [2.064, 2.247, 7.685], [4.922, 0.519, 8.266], [6.2, 1.441, 12.338], [10.311, 8.581, 6.674], [8.949, 4.845, 6.425], [3.718, 6.763, 9.132], [2.42, 6.026, 13.344], [8.491, 8.055, 13.092], [8.534, 4.46, 9.257], [4.682, 0.835, 9.865], [1.906, 10.106, 7.128], [2.13, 1.106, 6.551], [9.139, 0.89, 11.631], [5.07, 1.144, 6.766], [5.334, 5.141, 7.784], [3.071, 9.692, 11.552], [5.543, 6.916, 12.945], [5.844, 1.551, 10.745], [7.899, 5.833, 9.663], [7.746, 10.481, 6.153], [3.649, 1.097, 5.968], [9.071, 6.394, 5.92], [5.139, 5.317, 10.511], [8.074, 2.698, 14.694], [9.815, 1.931, 7.653], [0.899, 1.515, 5.553], [5.38, 0.617, 13.463], [9.45, 4.824, 7.982], [9.256, 0.728, 8.591], [8.181, 7.773, 8.08], [7.981, 8.925, 5.713], [2.366, 3.231, 13.498], [7.75, 0.93, 12.414], [8.751, 1.072, 5.436], [1.934, 7.167, 12.289], [6.531, 7.649, 10.471], [1.149, 3.048, 10.137], [2.484, 6.617, 19.544], [7.964, 9.56, 22.887], [6.261, 7.896, 17.363], [9.714, 6.976, 21.788], [6.211, 1.724, 21.786], [5.445, 4.436, 16.784], [6.212, 6.973, 21.789], [0.712, 6.46, 17.594], [7.802, 5.489, 19.23], [8.513, 1.447, 17.285], [9.968, 2.854, 17.91], [2.546, 7.319, 15.992], [2.711, 0.355, 23.256], [6.711, 4.209, 18.233], [0.967, 5.567, 21.309], [4.622, 8.658, 18.298], [0.963, 9.562, 22.888], [2.712, 6.974, 21.792], [0.959, 10.816, 21.304], [2.784, 1.438, 19.567], [9.536, 4.269, 19.293], [4.46, 10.811, 21.302], [0.963, 4.31, 22.89], [7.964, 2.837, 21.498], [2.71, 3.16, 23.313], [6.481, 6.963, 19.5], [9.678, 8.085, 18.079], [3.785, 3.971, 17.542], [9.719, 6.802, 19.655], [9.714, 8.411, 23.315], [0.959, 9.006, 17.742], [6.212, 0.352, 23.258], [8.104, 0.346, 19.033], [0.964, 8.093, 21.498], [2.982, 1.846, 15.666], [8.945, 10.148, 15.072], [9.71, 0.353, 23.262], [4.382, 10.486, 19.252], [9.714, 1.725, 21.787], [4.463, 9.56, 22.886], [0.976, 10.551, 19.203], [2.712, 8.414, 23.316], [2.623, 9.397, 19.494], [5.547, 9.214, 15.88], [7.964, 10.81, 21.302], [4.462, 8.086, 21.5], [7.86, 9.194, 17.819], [9.696, 9.551, 19.467], [3.194, 9.915, 14.758], [4.636, 0.538, 15.414], [0.962, 2.844, 21.495], [2.766, 2.3, 17.573], [9.27, 4.4, 16.608], [7.964, 8.087, 21.499], [9.71, 5.602, 23.259], [2.682, 7.892, 18.07], [9.7, 1.594, 19.614], [1.302, 3.737, 18.207], [6.213, 3.16, 23.312], [4.459, 5.559, 21.306], [0.828, 5.353, 19.257], [6.246, 0.874, 19.552], [7.96, 5.561, 21.304], [4.462, 2.837, 21.498], [6.21, 5.602, 23.262], [4.461, 4.309, 22.889], [9.714, 3.161, 23.315], [2.71, 1.726, 21.784], [4.324, 0.874, 17.506], [6.213, 8.412, 23.312], [7.963, 4.308, 22.887], [2.712, 5.603, 23.269], [8.658, 8.496, 14.769], [5.144, 6.424, 16.62], [0.994, 6.535, 15.847], [4.217, 7.909, 14.599], [8.879, 1.281, 15.534], [1.691, 1.231, 14.072], [0.806, 4.957, 14.944], [8.65, 6.034, 15.956], [6.333, 4.808, 14.803], [8.148, 6.624, 17.551], [7.394, 7.284, 15.259], [10.379, 2.262, 15.267], [8.77, 5.336, 14.326], [0.908, 1.303, 17.64], [9.902, 7.454, 15.724], [0.454, 4.528, 12.368], [9.595, 3.871, 14.929], [6.149, 2.974, 12.897], [5.647, 2.576, 15.616], [7.189, 6.125, 13.724]]}, "run_times": ["melt and quench of 2 cells with the learned potential PET-MAD, 64 runs (164 atoms): 2,008 to 5,995 s each on 4 vCPUs (AMD EPYC, Intel Xeon).", "r²SCAN relaxation, 128 runs (164 atoms): 88 to 833 s each on 16 vCPUs (AMD EPYC, Intel Xeon).", "HSE06 single point, 4 runs (164 atoms): 411 to 614 s each on 16 vCPUs (AMD EPYC)."]}